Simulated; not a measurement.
{"series": "Responses to fields and strains: ZnO with n Mg on cation sites, in a cell of 48 formula units, with the dopants in quasi-random arrangement 3, stress-free", "what_changes": "the number n", "about": "These values are gathered from the members' own records, and the series may have further members that aren't given here. A pair of members is compared in the methods that have both. The methods disagree on it if two put it in opposite orders, each by more than any stated margin, and it's otherwise too close to tell if one is within that margin. Signs are counted likewise. A percentage is null where the mean size is within the margin. Agreement between methods doesn't show that they're right.", "quantities": [{"quantity": "the wurtzite phase's static permittivity along c", "methods_and_checks": ["DFT, for one domain at 0 K, from structures that the learned potential PET-MAD proposed. Each functional has its own relaxations. Against measurements, the static permittivity of stress-free cells in r²SCAN+rVV10 had errors of +12 to +18% (2 values) in ZnO and its alloys."], "members": [{"member": "n = 0 (Zn48O48)", "r²SCAN+rVV10": 9.52, "r²SCAN": 9.65, "PBEsol": 10.86, "LDA": 10.11, "HSE06": 9.04}, {"member": "n = 12 (Zn36Mg12O48)", "r²SCAN+rVV10": 8.5, "r²SCAN": 8.61, "PBEsol": 9.39, "LDA": 8.82, "HSE06": 8.29}, {"member": "n = 24 (Zn24Mg24O48)", "r²SCAN+rVV10": 7.75, "r²SCAN": 7.82, "PBEsol": 8.42, "LDA": 7.97, "HSE06": 7.65}], "agreement": {"margin": 0.05, "all methods": {"on_each_member's_sign": {"agree": 3, "disagree": 0}, "on_each_pair's_order": {"agree": 3, "disagree": 0}}, "r²SCAN against r²SCAN+rVV10": {"on_each_member's_sign": {"agree": 3, "disagree": 0}, "on_each_pair's_order": {"agree": 3, "disagree": 0}, "mean_difference": 0.103, "mean_absolute_difference_as_percent_of_the_mean_size": 1.2, "mean_absolute_difference_in_changes_between_members_as_percent_of_their_mean_size": 3.4}, "PBEsol against r²SCAN+rVV10": {"on_each_member's_sign": {"agree": 3, "disagree": 0}, "on_each_pair's_order": {"agree": 3, "disagree": 0}, "mean_difference": 0.967, "mean_absolute_difference_as_percent_of_the_mean_size": 11.3, "mean_absolute_difference_in_changes_between_members_as_percent_of_their_mean_size": 37.9}, "LDA against r²SCAN+rVV10": {"on_each_member's_sign": {"agree": 3, "disagree": 0}, "on_each_pair's_order": {"agree": 3, "disagree": 0}, "mean_difference": 0.377, "mean_absolute_difference_as_percent_of_the_mean_size": 4.4, "mean_absolute_difference_in_changes_between_members_as_percent_of_their_mean_size": 20.9}, "HSE06 against r²SCAN+rVV10": {"on_each_member's_sign": {"agree": 3, "disagree": 0}, "on_each_pair's_order": {"agree": 3, "disagree": 0}, "mean_difference": -0.263, "mean_absolute_difference_as_percent_of_the_mean_size": 3.1, "mean_absolute_difference_in_changes_between_members_as_percent_of_their_mean_size": 21.5}}}, {"quantity": "the wurtzite phase's e33, in C/m²", "methods_and_checks": ["DFT, for one domain at 0 K, from structures that the learned potential PET-MAD proposed. Each functional has its own relaxations. Against measurements, the constants e of stress-free cells in r²SCAN+rVV10 had errors of +9 to +43% (3 values) in ZnO and its alloys."], "members": [{"member": "n = 0 (Zn48O48)", "r²SCAN+rVV10": 1.33, "r²SCAN": 1.26, "PBEsol": 1.25, "LDA": 1.32, "HSE06": 1.16}, {"member": "n = 12 (Zn36Mg12O48)", "r²SCAN+rVV10": 1.41, "r²SCAN": 1.35, "PBEsol": 1.34, "LDA": 1.41, "HSE06": 1.27}, {"member": "n = 24 (Zn24Mg24O48)", "r²SCAN+rVV10": 1.55, "r²SCAN": 1.48, "PBEsol": 1.49, "LDA": 1.56, "HSE06": 1.42}], "agreement": {"margin": 0.015, "all methods": {"on_each_member's_sign": {"agree": 3, "disagree": 0}, "on_each_pair's_order": {"agree": 3, "disagree": 0}}, "r²SCAN against r²SCAN+rVV10": {"on_each_member's_sign": {"agree": 3, "disagree": 0}, "on_each_pair's_order": {"agree": 3, "disagree": 0}, "mean_difference": -0.0667, "mean_absolute_difference_as_percent_of_the_mean_size": 4.7, "mean_absolute_difference_in_changes_between_members_as_percent_of_their_mean_size": 4.5}, "PBEsol against r²SCAN+rVV10": {"on_each_member's_sign": {"agree": 3, "disagree": 0}, "on_each_pair's_order": {"agree": 3, "disagree": 0}, "mean_difference": -0.07, "mean_absolute_difference_as_percent_of_the_mean_size": 4.9, "mean_absolute_difference_in_changes_between_members_as_percent_of_their_mean_size": 9.1}, "LDA against r²SCAN+rVV10": {"on_each_member's_sign": {"agree": 3, "disagree": 0}, "on_each_pair's_order": {"agree": 3, "disagree": 0}, "mean_difference": 0.0, "mean_absolute_difference_as_percent_of_the_mean_size": 0.5, "mean_absolute_difference_in_changes_between_members_as_percent_of_their_mean_size": 9.1}, "HSE06 against r²SCAN+rVV10": {"on_each_member's_sign": {"agree": 3, "disagree": 0}, "on_each_pair's_order": {"agree": 3, "disagree": 0}, "mean_difference": -0.147, "mean_absolute_difference_as_percent_of_the_mean_size": 10.3, "mean_absolute_difference_in_changes_between_members_as_percent_of_their_mean_size": 18.2}}}, {"quantity": "the wurtzite phase's d33 with its plane clamped, in pm/V", "methods_and_checks": ["DFT, for one domain at 0 K, from structures that the learned potential PET-MAD proposed. Each functional has its own relaxations. Against measurements, the constants d of stress-free cells in r²SCAN+rVV10 had errors of +71 to +122% (2 values) in ZnO and its alloys."], "members": [{"member": "n = 0 (Zn48O48)", "r²SCAN+rVV10": 5.95, "r²SCAN": 5.71, "PBEsol": 5.75, "LDA": 5.51, "HSE06": 5.3}, {"member": "n = 12 (Zn36Mg12O48)", "r²SCAN+rVV10": 6.94, "r²SCAN": 6.66, "PBEsol": 6.83, "LDA": 6.57, "HSE06": 6.27}, {"member": "n = 24 (Zn24Mg24O48)", "r²SCAN+rVV10": 8.53, "r²SCAN": 8.09, "PBEsol": 8.54, "LDA": 8.34, "HSE06": 7.66}], "agreement": {"margin": 0.05, "all methods": {"on_each_member's_sign": {"agree": 3, "disagree": 0}, "on_each_pair's_order": {"agree": 3, "disagree": 0}}, "r²SCAN against r²SCAN+rVV10": {"on_each_member's_sign": {"agree": 3, "disagree": 0}, "on_each_pair's_order": {"agree": 3, "disagree": 0}, "mean_difference": -0.32, "mean_absolute_difference_as_percent_of_the_mean_size": 4.5, "mean_absolute_difference_in_changes_between_members_as_percent_of_their_mean_size": 7.8}, "PBEsol against r²SCAN+rVV10": {"on_each_member's_sign": {"agree": 3, "disagree": 0}, "on_each_pair's_order": {"agree": 3, "disagree": 0}, "mean_difference": -0.1, "mean_absolute_difference_as_percent_of_the_mean_size": 1.5, "mean_absolute_difference_in_changes_between_members_as_percent_of_their_mean_size": 8.1}, "LDA against r²SCAN+rVV10": {"on_each_member's_sign": {"agree": 3, "disagree": 0}, "on_each_pair's_order": {"agree": 3, "disagree": 0}, "mean_difference": -0.333, "mean_absolute_difference_as_percent_of_the_mean_size": 4.7, "mean_absolute_difference_in_changes_between_members_as_percent_of_their_mean_size": 9.7}, "HSE06 against r²SCAN+rVV10": {"on_each_member's_sign": {"agree": 3, "disagree": 0}, "on_each_pair's_order": {"agree": 3, "disagree": 0}, "mean_difference": -0.73, "mean_absolute_difference_as_percent_of_the_mean_size": 10.2, "mean_absolute_difference_in_changes_between_members_as_percent_of_their_mean_size": 8.5}}}, {"quantity": "the wurtzite phase's thickness coupling kt², in %", "methods_and_checks": ["DFT, for one domain at 0 K, from structures that the learned potential PET-MAD proposed. Each functional has its own relaxations. This quantity wasn't checked against measurements in ZnO."], "members": [{"member": "n = 0 (Zn48O48)", "r²SCAN+rVV10": 8.6, "r²SCAN": 7.8, "PBEsol": 6.9, "LDA": 7.5, "HSE06": 7.1}, {"member": "n = 12 (Zn36Mg12O48)", "r²SCAN+rVV10": 11.5, "r²SCAN": 10.6, "PBEsol": 9.9, "LDA": 10.6, "HSE06": 9.8}, {"member": "n = 24 (Zn24Mg24O48)", "r²SCAN+rVV10": 16.1, "r²SCAN": 14.7, "PBEsol": 14.6, "LDA": 15.6, "HSE06": 13.8}], "agreement": {"margin": 0.15, "all methods": {"on_each_member's_sign": {"agree": 3, "disagree": 0}, "on_each_pair's_order": {"agree": 3, "disagree": 0}}, "r²SCAN against r²SCAN+rVV10": {"on_each_member's_sign": {"agree": 3, "disagree": 0}, "on_each_pair's_order": {"agree": 3, "disagree": 0}, "mean_difference": -1.03, "mean_absolute_difference_as_percent_of_the_mean_size": 8.6, "mean_absolute_difference_in_changes_between_members_as_percent_of_their_mean_size": 8.0}, "PBEsol against r²SCAN+rVV10": {"on_each_member's_sign": {"agree": 3, "disagree": 0}, "on_each_pair's_order": {"agree": 3, "disagree": 0}, "mean_difference": -1.6, "mean_absolute_difference_as_percent_of_the_mean_size": 13.3, "mean_absolute_difference_in_changes_between_members_as_percent_of_their_mean_size": 2.7}, "LDA against r²SCAN+rVV10": {"on_each_member's_sign": {"agree": 3, "disagree": 0}, "on_each_pair's_order": {"agree": 3, "disagree": 0}, "mean_difference": -0.833, "mean_absolute_difference_as_percent_of_the_mean_size": 6.9, "mean_absolute_difference_in_changes_between_members_as_percent_of_their_mean_size": 8.0}, "HSE06 against r²SCAN+rVV10": {"on_each_member's_sign": {"agree": 3, "disagree": 0}, "on_each_pair's_order": {"agree": 3, "disagree": 0}, "mean_difference": -1.83, "mean_absolute_difference_as_percent_of_the_mean_size": 15.2, "mean_absolute_difference_in_changes_between_members_as_percent_of_their_mean_size": 10.7}}}, {"quantity": "the wurtzite phase's C33, in GPa", "methods_and_checks": ["DFT, for one domain at 0 K, from structures that the learned potential PET-MAD proposed. Each functional has its own relaxations. Against measurements, the stiffness of stress-free cells in r²SCAN+rVV10 had errors of −19 to +14% (5 values) in ZnO and its alloys."], "members": [{"member": "n = 0 (Zn48O48)", "r²SCAN+rVV10": 223.0, "r²SCAN": 221.0, "PBEsol": 217.0, "LDA": 239.0, "HSE06": 219.0}, {"member": "n = 12 (Zn36Mg12O48)", "r²SCAN+rVV10": 204.0, "r²SCAN": 203.0, "PBEsol": 197.0, "LDA": 215.0, "HSE06": 203.0}, {"member": "n = 24 (Zn24Mg24O48)", "r²SCAN+rVV10": 181.0, "r²SCAN": 183.0, "PBEsol": 174.0, "LDA": 187.0, "HSE06": 185.0}], "agreement": {"margin": 1.5, "all methods": {"on_each_member's_sign": {"agree": 3, "disagree": 0}, "on_each_pair's_order": {"agree": 3, "disagree": 0}}, "r²SCAN against r²SCAN+rVV10": {"on_each_member's_sign": {"agree": 3, "disagree": 0}, "on_each_pair's_order": {"agree": 3, "disagree": 0}, "mean_difference": -0.333, "mean_absolute_difference_as_percent_of_the_mean_size": 0.8, "mean_absolute_difference_in_changes_between_members_as_percent_of_their_mean_size": 9.5}, "PBEsol against r²SCAN+rVV10": {"on_each_member's_sign": {"agree": 3, "disagree": 0}, "on_each_pair's_order": {"agree": 3, "disagree": 0}, "mean_difference": -6.67, "mean_absolute_difference_as_percent_of_the_mean_size": 3.3, "mean_absolute_difference_in_changes_between_members_as_percent_of_their_mean_size": 2.4}, "LDA against r²SCAN+rVV10": {"on_each_member's_sign": {"agree": 3, "disagree": 0}, "on_each_pair's_order": {"agree": 3, "disagree": 0}, "mean_difference": 11.0, "mean_absolute_difference_as_percent_of_the_mean_size": 5.4, "mean_absolute_difference_in_changes_between_members_as_percent_of_their_mean_size": 23.8}, "HSE06 against r²SCAN+rVV10": {"on_each_member's_sign": {"agree": 3, "disagree": 0}, "on_each_pair's_order": {"agree": 3, "disagree": 0}, "mean_difference": -0.333, "mean_absolute_difference_as_percent_of_the_mean_size": 1.5, "mean_absolute_difference_in_changes_between_members_as_percent_of_their_mean_size": 19.0}}}]}